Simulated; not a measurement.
{"formula": "GaAl3N4", "space_group": "Pm", "property": "Raman spectrum", "method": {"name": "harmonic modes at Γ, from force constants, Born charges and Raman tensors by perturbation theory in r²SCAN, with Placzek's formula for a powder's areas at 532 nm and 300 K, off resonance", "program": "The DFT code, with our own scripts for the modes, their symmetries and their areas", "known_error": "In our tests on 40 insulators, half of 110 measured Raman lines were met within 1.4%, and nine in ten within 7%; the line of largest area was the one that is measured strongest in 8 of 10 crystals (whose spectra we took from memory), and no efficiency was set against a measured one."}, "notes": ["Strongest means of largest area. Widths aren't calculated, and a narrow line may stand taller.", "Only a few kinds of bond are examined in naming a mode's motion, so it may also stretch others.", "The remaining notes are on the crystal's structure and ground state.", "The gap in r²SCAN is typically 20 to 30% too narrow, by our tests."], "caution": "Some of these results are doubtful; see the notes after them.", "structure": {"cell": {"a": 5.038, "b": 3.125, "c": 5.411, "beta": 90.04}, "sites": [["Ga", "1a", 0, 0, 0], ["Al", "1a", 0.4985, 0, 0.3346], ["Al", "1b", 0.4988, 0.5, 0.8313], ["Al", "1b", 0.9992, 0.5, 0.4989], ["N", "1a", 0.3888, 0, 0.9999], ["N", "1a", 0.8761, 0, 0.3403], ["N", "1b", 0.3768, 0.5, 0.4991], ["N", "1b", 0.8741, 0.5, 0.8255]], "relaxed_in": "r²SCAN", "starting_structure": "a calculated one from the Materials Project"}, "values": {"lines_allowed_by_symmetry": 21, "strongest_line_cm-1": 592, "strongest_line_percent_of_area": 14, "strongest_line_efficiency_1e-9_per_cm_per_sr": 19, "total_efficiency_1e-9_per_cm_per_sr": 130, "lines": [{"frequency_cm-1": 181, "symmetry": "A″", "area_percent_of_strongest": 24, "kinetic_energy_and_motion": "Ga 50%, Al 31%, N 19%"}, {"frequency_cm-1": 208, "symmetry": "A′", "area_percent_of_strongest": 15, "kinetic_energy_and_motion": "Al 45%, Ga 32%, N 22%"}, {"frequency_cm-1": 235, "symmetry": "A″", "area_percent_of_strongest": 11, "kinetic_energy_and_motion": "Al 70%, N 30%"}, {"frequency_cm-1": 254, "symmetry": "A′", "area_percent_of_strongest": 2, "kinetic_energy_and_motion": "Ga 47%, Al 40%"}, {"frequency_cm-1": 324, "symmetry": "A″", "area_percent_of_strongest": "<1", "kinetic_energy_and_motion": "Al 74%, N 20%"}, {"frequency_cm-1": 366, "symmetry": "A′", "area_percent_of_strongest": 5, "kinetic_energy_and_motion": "Al 72%, N 16%"}, {"frequency_cm-1": 428, "symmetry": "A′", "area_percent_of_strongest": 26, "kinetic_energy_and_motion": "Al 54%, Ga 28%, N 18%"}, {"frequency_cm-1": 504, "symmetry": "A′", "area_percent_of_strongest": 48, "kinetic_energy_and_motion": "Al 73%, N 21%"}, {"frequency_cm-1": 526, "symmetry": "A′", "area_percent_of_strongest": 37, "kinetic_energy_and_motion": "Al 87%"}, {"frequency_cm-1": 592, "symmetry": "A″", "area_percent_of_strongest": 100, "kinetic_energy_and_motion": "N 87%; stretches Ga–N"}, {"frequency_cm-1": 606, "symmetry": "A′", "area_percent_of_strongest": 99, "kinetic_energy_and_motion": "N 62%, Al 37%; stretches Al–N and Ga–N"}, {"frequency_cm-1": 614, "symmetry": "A′", "area_percent_of_strongest": 90, "kinetic_energy_and_motion": "N 77%, Al 20%"}, {"frequency_cm-1": 644, "symmetry": "A′", "area_percent_of_strongest": 45, "kinetic_energy_and_motion": "N 74%, Al 26%; stretches Al–N"}, {"frequency_cm-1": 652, "symmetry": "A″", "area_percent_of_strongest": 39, "kinetic_energy_and_motion": "N 73%, Al 27%; stretches Al–N"}, {"frequency_cm-1": 659, "symmetry": "A′", "area_percent_of_strongest": 41, "kinetic_energy_and_motion": "N 69%, Al 31%; stretches Al–N"}, {"frequency_cm-1": 663, "symmetry": "A″", "area_percent_of_strongest": 41, "kinetic_energy_and_motion": "N 71%, Al 29%; stretches Al–N"}, {"frequency_cm-1": 680, "symmetry": "A″", "area_percent_of_strongest": 15, "kinetic_energy_and_motion": "N 73%, Al 27%; stretches Al–N"}, {"frequency_cm-1": 685, "symmetry": "A′", "area_percent_of_strongest": 21, "kinetic_energy_and_motion": "N 82%, Al 18%; stretches Al–N"}, {"frequency_cm-1": 726, "symmetry": "A′", "area_percent_of_strongest": 37, "kinetic_energy_and_motion": "N 94%; stretches Al–N"}, {"frequency_cm-1": 730, "symmetry": "A′", "area_percent_of_strongest": 7, "kinetic_energy_and_motion": "N 94%; stretches Al–N"}, {"frequency_cm-1": 748, "symmetry": "A′", "area_percent_of_strongest": 12, "kinetic_energy_and_motion": "N 92%; stretches Al–N"}], "optical_modes_by_where_symmetry_allows_them": {"Raman and infrared": "14A′ + 7A″"}, "mean_electronic_permittivity": 4.47}, "ground_state": {"method": "r²SCAN", "program": "dft", "energy_above_hull_meV_per_atom": 4, "magnetic_order": "none"}, "notes_on_the_results": {"notes": ["The line at 606 cm⁻¹ is 99% as strong as the strongest, so a small error could make them change places.", "In the vibration at 592 cm⁻¹, with the largest move of an atom taken as 0.1 Å, the first-order changes of length include −0.02 to +0.02 Å for Al–N (1.88 to 1.90 Å long, and changing most at 1.90) and −0.09 to +0.09 Å for Ga–N (1.93 to 1.96 Å long, and changing most at 1.93).", "For the three strongest lines, the sites with at least 15% of the kinetic energy are: N4 (85%) in the A″ line at 592 cm⁻¹; N1 (41%) and Al2 (25%) in the A′ line at 606 cm⁻¹; N2 (52%) and N4 (15%) in the A′ line at 614 cm⁻¹. An element's sites are numbered in the structure's order.", "Polar modes are given at their transverse frequencies, with only the Raman area that is scattered within about 15 cm⁻¹ of those. Their longitudinal and oblique waves scatter at other frequencies, up to 884 cm⁻¹, and are left out of the lines, the total and the shares.", "A separate calculation of its harmonic spectrum, by frozen waves, found no imaginary mode at its own wavevectors."]}, "run_times": {"this_property": ["r²SCAN DFPT Γ-point phonons, permittivity and Born charges with their ground state (8 atoms, 108 k-points, further k-points of its own for the field's response): 11 s on 16 vCPUs (Intel Xeon).", "r²SCAN DFPT Raman tensors and χ⁽²⁾ with their ground state (8 atoms, 45 k-points, 420-point k-mesh for the density and further k-points of its own for the field's response): 28 s on 16 vCPUs (AMD EPYC).", "Together these used 10 vCPU-minutes."]}}